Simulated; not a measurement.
{"formula": "BaPuO2", "space_group": "R-3m", "property": "Bader charges", "method": {"name": "r²SCAN+U (U = 1 eV on Pu), with Bader's analysis of the density", "program": "our DFT code", "known_error": "In our tests on over 100 crystals, our DFT code's and VASP's mean charges of an element differed by 0.01 e in the median, and by about 0.3 e at most, in perchlorates, where our DFT code's match a calculation with all the electrons."}, "notes": ["A Bader charge is not an oxidation state: in a salt it's usually smaller, and in an alloy it also counts how the atoms share the space.", "Our own script averages the atoms' charges, and gives any maximum of the density on a bond between two like atoms of a non-metal or metalloid to those atoms.", "Electrons between the atoms, as in an electride, count as an atom's unless the density has a maximum there.", "The values leave out spin–orbit coupling.", "The remaining notes are on the crystal's structure and ground state.", "The ground state's moments on plutonium are the spins alone, without the orbital moments that spin–orbit coupling brings. The real moments on plutonium, and their order, may be quite different, and in many such metals they vanish.", "r²SCAN+U can choose the wrong magnetic order, or give one to a crystal that really has none."], "caution": "The crystal's structure or ground state is in some doubt; see the notes after the results.", "values": {"mean_charges_e": {"Ba": 1.04, "Pu": 1.82, "O": -1.43}, "mean_basin_volumes_Å3": {"Ba": 25.6, "Pu": 19.3, "O": 13.6}}, "structure": {"cell": {"a": 3.671, "c": 18.54}, "sites": [["Ba", "3a", 0, 0, 0], ["Pu", "3b", 0, 0, 0.5], ["O", "6c", 0, 0, 0.2311]], "relaxed_in": "r²SCAN+U (U = 1 eV on Pu)", "starting_structure": "a calculated one from the Alexandria database"}, "ground_state": {"method": "r²SCAN+U", "program": "our DFT code", "energy_above_hull_meV_per_atom": 57, "magnetic_order": "antiferromagnetic"}, "notes_on_the_results": {"notes": ["The remaining notes are on the crystal's structure and ground state.", "An order of the f orbitals strains the crystal by up to 0.5%, which is averaged out in the structure that is given.", "The crystal comes out as a metal with its U, which suits insulators: a U favours moments, and an order of charges or orbitals that would open a gap can be missed."]}, "run_times": {"this_property": ["Our DFT code, r²SCAN+U single point with Bader charges (8 atoms, 1,458 k-points, spin-polarised): 2.2 min on 16 vCPUs (Intel Xeon)."]}}